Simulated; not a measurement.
{"step": "CH2* → CH* + H*", "face": "Rh(211)", "about": "Part of a network of reactions for the thermal atomic layer deposition of Rh on itself. The slab was cut from the crystal at rev-vdW-DF2's lattice (a = 3.811 Å), and is 8.4 Å thick, with its lowest 50% of atoms held. It has (111) terraces three atoms wide, between (100) steps. In rev-vdW-DF2's tests of this slab with Cl, CO and an adatom, a finer k-mesh than the energies' moved an energy of adsorption by up to 0.02 eV (1.3%), a wider cell (where the site was the same) by 0.006 eV (0.4%), and more held layers by 0.03 eV (1.7%), where the percentages are of those energies' mean size. The clean slab has no moment in rev-vdW-DF2, but r²SCAN+rVV10 has a magnetic state that is 2 meV an atom lower, which isn't used.", "method": "Plane-wave PAW DFT in our DFT code. rev-vdW-DF2 made the structures and vibrations, from starts that learned potentials proposed, and r²SCAN+rVV10, optB88-vdW and RPBE are single points on those structures. optB88-vdW is close kin to rev-vdW-DF2, so their agreement shows little, and RPBE has no dispersion, so it binds large fragments too weakly. A star marks what is adsorbed. Each fragment is alone in its cell on a clean face, where a film that grows is crowded and rough. Energies are electronic, with no zero-point energy unless they say so. The slab is Rh72, with its lowest 36 atoms held, in a cell of 1.07 nm² by 25 Å, with a dipole correction. Its k-mesh is 2×2 shifted for structures and 3×3 for energies, which are extrapolated from a Gaussian smearing of 0.2 eV. Each energy had a search for lower electronic states. rev-vdW-DF2's also tested for a magnet, and the other methods have spin only where it found one. Wavenumbers are with the slab held still, so by the reduced mass the stretch of a bond to one of its atoms is too low, by up to about half where that atom is much the lighter. Reactants and products are each at their lowest found, and apart, from runs that aren't among those timed here. Atoms count as bonded within 1.22 times the sum of their covalent radii plus 0.1 Å, and hollows of different stacking aren't told apart.", "search": "The learned potential PET-MAD began 18 scans and 40 guesses with the bonds half made, and refined the lowest, which it also tried at 24 other places. Another learned potential climbed from 32 copies of the lowest tops. DFT tried 3 of the lowest paths, and a lower one may exist. Moves between sites and conformers are taken to be faster than the step. One calculator jumped between all these structures, which is the likely cause of any warning on its trajectory's energy.", "known_errors": ["Against 15 barriers of small molecules on Ru, Rh, Ir and NiAl, derived from measurements (three are those of functionals that match molecular beams, one of them RPBE), the mean absolute error was 0.41 eV (46% of the mean size) in rev-vdW-DF2, 0.50 (55%) in r²SCAN+rVV10, 0.35 (39%) in optB88-vdW and 0.16 (18%) in RPBE. On average rev-vdW-DF2 put the 7 from the gas 0.56 eV (77%) too low, the 5 splittings on the surface 0.29 eV (31%) too low and the 3 recombinations 0.28 eV (22%) too high. In rev-vdW-DF2, 29 differences between them of over 0.2 eV (0.87 on average) were 58% off, and 86% had the right sign. So rev-vdW-DF2 missed our pass mark (0.2 eV and 25%, with differences under 50% off and 85% right in sign). RPBE met it. Trends between faces are barely tested. No measured case had a halogen, a precursor or a large ligand, or was on Mo or a silicide.", "A random 162 steps were searched again on PET-MAD alone, about three times as hard and from another seed. In rev-vdW-DF2 its top was over 0.1 eV lower (about 14% of a typical barrier) in 24, and that much higher in 11. Only 10 of the lower ones were converged saddles that lead to the products, and those were at most 0.5 eV lower.", "As a test of the program alone, VASP made r²SCAN+rVV10 single points on the same structures for 1099 steps of smaller fragments without spin. Its barriers differed from our DFT code's by a mean 0.004 eV (0.6% of their mean size), and by at most 0.03."], "outcome": "The top is a saddle that was converged on DFT's forces, with a negative curvature along its mode. DFT relaxations from its two sides gave the structures before and after it. Those could stop at 0.05 eV/Å, so either may be a shelf and no true minimum.", "top_above_the_reactants_eV": {"rev-vdW-DF2": 0.22, "r²SCAN+rVV10": 0.18, "optB88-vdW": 0.33, "RPBE": 0.34, "range": "0.16 eV, 60% of their mean size (0.15 eV without RPBE)"}, "reaction_energy_eV": {"rev-vdW-DF2": -0.55, "r²SCAN+rVV10": -0.7, "optB88-vdW": -0.4, "RPBE": -0.29, "range": "0.41 eV, 85% of their mean size (0.30 eV without RPBE)", "signs": "agree"}, "rates": {"about": "By transition-state theory, at kT/h over the highest in free energy of the top and the two sides, with no tunnelling, diffusion or count of equivalent paths. Where two fragments meet, a constant is per site, and is to be multiplied by both coverages. The adsorbate's atoms vibrate harmonically on a rigid slab, with imaginary modes and those under 50 cm⁻¹ raised to that, which understates the entropy of what is loosely bound.", "°C": [200, 300, 400], "forward": {"rev-vdW-DF2_zero_point_change_to_the_top_eV": -0.12, "rev-vdW-DF2_prefactor_over_the_top_at_300_°C_per_s": "3.7e+12", "log10_rate_constant_per_s": {"rev-vdW-DF2": [11.4, 11.6, 11.8], "r²SCAN+rVV10": [11.8, 12.0, 12.1], "optB88-vdW": [10.2, 10.7, 11.0], "RPBE": [10.1, 10.5, 10.9], "range": [1.7, 1.5, 1.2], "range_without_RPBE": [1.6, 1.3, 1.1]}}, "backward": {"rev-vdW-DF2_zero_point_change_to_the_top_eV": 0.0, "rev-vdW-DF2_prefactor_over_the_top_at_300_°C_per_s": "8.2e+12", "log10_rate_constant_per_s": {"rev-vdW-DF2": [4.7, 6.1, 7.2], "r²SCAN+rVV10": [3.5, 5.2, 6.4], "optB88-vdW": [5.1, 6.5, 7.5], "RPBE": [6.1, 7.3, 8.2], "range": [2.6, 2.1, 1.8], "range_without_RPBE": [1.6, 1.3, 1.1]}}}, "in_rev-vdW-DF2": {"apart": {"CH2*": "C to 2 Rh", "CH*": "C to 4 Rh", "H*": "H to 2 Rh"}, "along_the_path": {"before": {"eV_against_the_top_on_the_structures_mesh": -0.07, "parting_C1–H2_Å": 1.2, "bonded": "C to 3 Rh; H to 1 Rh"}, "top": {"eV_against_the_top_on_the_structures_mesh": 0.0, "parting_C1–H2_Å": 1.49, "bonded": "C to 3 Rh; H to 1 Rh"}, "after": {"eV_against_the_top_on_the_structures_mesh": -0.64, "parting_C1–H2_Å": 3.13, "bonded": "C to 3 Rh; H to 2 Rh"}}, "at_the_top": {"bonds_to_the_slab_Å": {"C1–Rh(s)": [1.99, 2.01, 2.03], "H2–Rh(s)": [1.64]}, "own_bonds_Å": {"C1–H3": 1.1}, "bader_charge_e": -0.29, "bader_charges_e": {"C1": -0.37, "H2": -0.0, "H3": 0.09}, "work_function_eV": {"clean": 5.15, "with_it": 5.02}, "d_band_centre_of_the_bonded_atoms_when_clean_eV": -1.69, "largest_move_of_a_slab_atom_Å": 0.11, "wavenumbers_cm-1": "701i 278 402 432 576 653 984 1869 2956", "structure_Å": "C1 0.00 0.00 1.02; H2 -0.48 1.26 1.64; H3 -0.13 -0.55 1.96; Rh(s) -0.75 -0.89 -0.64; Rh(s) -0.43 1.72 0.06; Rh(s) 1.75 -0.04 0.08"}}, "run_times": ["a search for a fragment's poses with the learned potential PET-MAD (75 atoms): 116 s on 16 vCPUs (AMD EPYC).", "a search for a step's saddles with the learned potential PET-MAD (75 atoms): 595 s on 16 vCPUs (AMD EPYC).", "rev-vdW-DF2 search for a saddle and its ends in our DFT code, with the learned potential PET-MAD choosing the steps (75 atoms): 1,897 s on 16 vCPUs (Intel Xeon).", "rev-vdW-DF2 relaxation of a slab in our DFT code (72 atoms): 34 s on 16 vCPUs (AMD EPYC).", "rev-vdW-DF2 single point on a slab in our DFT code, with a search for lower electronic states, 3 runs (72 to 75 atoms): 25 to 464 s each on 16 vCPUs (AMD EPYC).", "r²SCAN+rVV10 single point on a slab in our DFT code, with a search for lower electronic states, 2 runs (72 to 75 atoms): 122 to 241 s each on 16 vCPUs (AMD EPYC).", "optB88-vdW single point on a slab in our DFT code, with a search for lower electronic states, 2 runs (72 to 75 atoms): 38 to 48 s each on 16 vCPUs (AMD EPYC).", "RPBE single point on a slab in our DFT code, with a search for lower electronic states, 2 runs (72 to 75 atoms): 29 to 48 s each on 16 vCPUs (AMD EPYC).", "searches for saddles and their ends with a learned potential, and not DFT (75 atoms): 5 s on one shared H100.", "rev-vdW-DF2 force constants of an adsorbate by finite differences in our DFT code (75 atoms): 265 s on 16 vCPUs (AMD EPYC)."]}